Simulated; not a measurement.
{"formula": "CeTi2O6", "space_group": "C2/c", "property": "effective masses", "method": {"name": "r²SCAN without spin–orbit coupling or phonons, as the bare bands' conductivity masses, averaged over each edge's carriers at 300 K", "program": "The DFT code and BoltzTraP2 26.3.1"}, "notes": ["A carrier's mass is the harmonic mean over directions.", "The distance to the next band is the least at one k-point, among the states within 0.1 eV of the edge.", "A density-of-states mass gives the effective density of states at 300 K, and can lie under the conductivity mass where a band isn't parabolic.", "Values are capped at 50 mₑ. A heavier mass is only rough, and the interpolation's noise can make it far too light.", "Coordinates of k are in the reciprocal axes of the conventional cell.", "The remaining notes are on the crystal's structure and ground state.", "A real form can lie above another if it is made at high pressure or temperature. DFT can also misrank two forms, as r²SCAN puts rutile above anatase, and hcp Co above bcc.", "The gap in r²SCAN is typically 20 to 30% too narrow, by our tests."], "caution": "Some of these results are doubtful; see the notes after them.", "structure": {"cell": {"a": 10.556, "b": 8.559, "c": 5.164, "beta": 114.81}, "sites": [["Ce", "4e", 0, 0.1873, 0.25], ["Ti", "8f", 0.2283, 0.4188, 0.9386], ["O", "8f", 0.1358, 0.4112, 0.5344], ["O", "8f", 0.1376, 0.0469, 0.6439], ["O", "8f", 0.1389, 0.2548, 0.04]], "relaxed_in": "r²SCAN", "starting_structure": "a calculated one from the Materials Project"}, "values": {"electron_mass_mₑ": "over 50", "electron_masses_by_direction_mₑ": {"at 2° from [10−1]": 39, "along b": "over 50", "at 22° from the normal to the ab plane": "over 50"}, "electron_density_of_states_mass_mₑ": 35, "effective_density_of_conduction_states_at_300_K_per_cm3": 5.3e+21, "conduction_bottom_at": "near k = (0.24, 0, 0.26)", "distance_to_the_next_conduction_band_eV": 0.0, "hole_mass_mₑ": 3.7, "hole_masses_by_direction_mₑ": {"at 2° from the normal to the ab plane": 2.4, "along b": 5.0, "at 2° from a": 5.2}, "hole_density_of_states_mass_mₑ": 5.8, "effective_density_of_valence_states_at_300_K_per_cm3": 3.5e+20, "valence_top_at": "near k = (0.5, 0, −0.04)", "distance_to_the_next_valence_band_eV": 0.01}, "ground_state": {"method": "r²SCAN", "program": "dft", "energy_above_hull_meV_per_atom": 40, "magnetic_order": "none"}, "notes_on_the_results": {"notes": ["Electrons, whose edge lies at a point near k = (0.24, 0, 0.26): 39.2 mₑ at 2° from [10−1], 62 along b and 93 at 22° from the normal to the ab plane, with a harmonic mean of 57. Their density-of-states mass, with all bands and valleys, is 35.4 mₑ. At the edge's own wavevector, the next band lies 0.06 eV higher. Among the states within 0.1 eV of the edge, that vertical distance falls to zero.", "HSE06 puts the conduction bottom near k = (0.27, 0, 0.4), so the electrons' masses may differ from these.", "With spin–orbit coupling the conduction bottom is at Γ, so the electrons' masses may differ from these.", "The gap of these bands, 1.83 eV, is well under HSE06's with spin–orbit coupling, 3.08, so their edges may be other states than the real ones, or have other shapes.", "The conduction band may be cerium's 4f, which r²SCAN misplaces.", "A check of the slopes at some points suggests that the interpolation makes the electrons about 8% too heavy.", "The remaining notes are on the crystal's structure and ground state.", "Another structure of this formula, one from the Materials Project in space group C2/m, lies 35 meV per atom below the crystal."], "on_the_method": {"known_error": "We have no test on bands as narrow as its electrons' and holes', whose masses depend strongly on the functional, and whose real carriers often hop as small polarons."}}, "run_times": {"this_property": ["r²SCAN single point with band energies, 5 runs (18 atoms, 45 k-points): from 10 s (bands at 78 k-points) to 32 s (bands at 320 k-points) on 16 vCPUs (AMD EPYC), summing to 1.9 min.", "r²SCAN single point with band energies (18 atoms, 45 k-points, bands at 2 k-points): 16 s on 4 vCPUs (AMD EPYC).", "BoltzTraP2, band interpolation and Boltzmann transport (18 atoms, 20 bands, 545 irreducible k-points): 18 s on 4 vCPUs (Intel Xeon).", "Together these used 32 vCPU-minutes."]}}